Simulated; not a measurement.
{"material": "amorphous SrTiO₃", "nominal_atomic_percent": {"O": 60.0, "Sr": 20.0, "Ti": 20.0}, "how_its_cells_were_made": "The learned potential PET-MAD-S 1.6 cooled 6 melts of about 100 atoms (starting temperature 3400 to 4200 K) at 75 to 93 K/ps, with its pressure corrected to DFT's, to 45% of their starting temperature, and then to 300 K in a few ps. VASP, in r²SCAN+rVV10 without spin, then relaxed each glass's atoms and volume at 0 K. Springs kept the hot anions from pairing. So fast a quench leaves more disorder than a real glass has, and the composition may really crystallise or unmix.", "cell": "Number 2 of 6. One cell's values scatter about the glass's.", "atoms_in_the_cell": {"O": 60, "Sr": 20, "Ti": 20}, "structure": {"method": "A learned potential's quench, last relaxed in r²SCAN+rVV10 by our DFT code.", "cubic_cell_side_angstrom": 11.441, "positions_angstrom": {"O": [[0.88, 7.13, 9.66], [3.59, 8.6, 5.97], [1.76, 10.0, 3.58], [3.09, 9.24, 8.88], [6.49, 8.33, 4.96], [7.55, 10.75, 3.78], [7.18, 2.55, 2.61], [11.29, 5.46, 7.03], [7.44, 1.57, 11.34], [5.68, 6.19, 7.34], [3.66, 6.18, 9.26], [5.78, 4.57, 3.64], [6.22, 3.61, 6.34], [2.9, 0.88, 9.7], [5.26, 3.33, 9.48], [2.25, 0.81, 5.51], [6.79, 7.84, 10.05], [8.26, 4.98, 8.29], [6.13, 11.43, 1.52], [9.43, 11.08, 1.68], [5.81, 1.5, 4.8], [10.84, 8.54, 2.82], [7.38, 8.71, 1.95], [2.21, 5.42, 0.29], [0.87, 1.54, 0.16], [7.66, 10.27, 11.12], [4.73, 1.33, 11.36], [9.71, 7.71, 9.69], [1.71, 3.57, 7.8], [10.08, 2.81, 9.42], [11.17, 1.06, 6.95], [9.8, 8.7, 5.36], [0.25, 3.07, 5.32], [2.78, 10.99, 0.9], [5.44, 3.64, 0.99], [2.65, 5.32, 5.87], [6.04, 0.48, 9.24], [8.4, 5.21, 2.65], [4.8, 9.94, 10.86], [0.59, 1.37, 3.17], [2.91, 8.14, 0.11], [0.97, 9.89, 10.65], [1.12, 7.97, 5.0], [7.76, 1.33, 7.19], [9.92, 10.31, 9.61], [5.73, 6.2, 1.41], [1.1, 4.23, 2.64], [3.26, 7.28, 3.2], [8.0, 5.98, 5.64], [8.43, 2.98, 4.87], [10.89, 11.09, 4.74], [7.88, 4.44, 0.23], [0.02, 9.04, 7.75], [10.52, 5.62, 0.68], [4.48, 1.63, 7.49], [7.93, 9.12, 8.04], [2.8, 2.29, 1.7], [10.26, 2.8, 1.55], [5.69, 10.76, 6.39], [4.54, 9.86, 3.69]], "Sr": [[1.86, 7.4, 7.31], [9.36, 1.32, 3.41], [9.5, 10.71, 6.98], [9.74, 3.16, 6.85], [0.73, 1.78, 8.98], [3.34, 0.51, 3.38], [7.69, 2.79, 9.32], [3.51, 4.62, 2.14], [9.54, 7.22, 7.14], [4.02, 4.25, 7.6], [0.81, 6.59, 2.12], [4.89, 6.48, 4.98], [9.76, 0.89, 11.08], [3.21, 10.92, 7.15], [5.53, 8.53, 8.01], [8.51, 7.49, 3.68], [5.94, 5.65, 10.35], [10.57, 5.3, 9.71], [4.93, 8.51, 1.55], [0.41, 10.51, 1.63]], "Ti": [[6.66, 4.8, 1.92], [8.23, 8.87, 9.78], [7.75, 10.4, 1.9], [6.08, 9.99, 4.67], [1.14, 4.39, 6.32], [7.1, 5.18, 6.9], [2.44, 6.65, 10.48], [9.38, 4.45, 1.29], [6.09, 11.16, 10.98], [11.18, 8.98, 9.49], [6.25, 1.97, 1.13], [11.26, 9.2, 4.44], [0.54, 1.17, 5.29], [0.75, 2.65, 1.93], [6.74, 3.11, 4.48], [2.73, 1.17, 0.22], [2.86, 9.7, 10.58], [2.77, 8.66, 4.3], [6.08, 1.15, 6.61], [4.65, 1.66, 9.41]]}}, "density": {"method": "The volume that VASP's r²SCAN+rVV10 gave after the learned potential's quench.", "known_error": "It was 4% from the measured density (root mean square) in 45 oxide glasses and dense films.", "g_per_cm3": 4.07}, "thermal_conductivity": {"method": "Calculated by the harmonic theory of Allen and Feldman, in r²SCAN+rVV10 without spin, by our plane-wave PAW DFT code. That relaxed the cell's atoms again at its volume, to 0.003 eV/Å, and found its force constants by perturbation theory, at 500 eV and Γ. They were interpolated to 4×4×4 wavevectors, with the long-ranged forces of the Born charges. A mode's diffusivity sums its couplings to the others by the heat flux, and we gave that sum's delta function a Gaussian's standard deviation of 0.96 meV, which is four spacings of the lower half of the modes. The modes have Bose–Einstein statistics, and the structure is frozen at every temperature. Anharmonicity, the long free paths of sound waves, any electrons' heat and a film's interfaces are left out.", "known_error": "It usually reads low, and it failed its check on films. For about 55 bulk oxide glasses at room temperature, it gave a median 0.8 of the measured value, and 0.65 to 1.1 for eight in ten. About a quarter of those were measured as diffusivities, which we multiplied by our own heat capacities. For 19 oxide and nitride films the median was 0.8 too, but that range was 0.5 to 1.6, and it predicted the changes between one laboratory's films no better than assuming none. In–Zn and In–Ga–Zn oxides read 0.45 to 0.75, and no oxide of Hf or Zr could be checked. Other temperatures are nearly unchecked, and the cold values can be much lower still, as Si₃N₄'s was at 100 K.", "cautions": ["Some of these results are doubtful; see the notes after them."], "at_300_k_w_per_m_k": 0.703, "along_x_y_and_z_at_300_k_w_per_m_k": [0.757, 0.658, 0.693], "by_temperature_w_per_m_k": {"100 K": 0.411, "150 K": 0.527, "200 K": 0.606, "250 K": 0.662, "300 K": 0.703, "400 K": 0.755, "500 K": 0.785, "600 K": 0.803}, "notes_on_the_results": {"cautions": ["In this cell, some interpolated modes away from Γ are imaginary, and are left out."]}}, "dielectric_response": {"method": "Perturbation theory in r²SCAN+rVV10 by our DFT code, on a shifted 2×2×2 mesh, with the ions' part from the harmonic modes at Γ. One soft mode can dominate that part in a cell.", "known_error": "These weren't themselves checked against measurements. In 356 oxide cells both constants were a median 2% above those of a method in VASP, whose static constant erred by about 25% against measured oxides. That one was 1.6 to 1.8 times too high for five of nine films with much La or Zr, and only 0.4 to 0.6 of the four highest measured constants, those of Nb₂O₅, SrTa₂O₆, LaLuO₃ and a bismuth borate.", "electronic_dielectric_constant": 3.65, "static_dielectric_constant": 14.3, "mean_born_charges_e": {"O": -2.16, "Sr": 2.57, "Ti": 3.92}}, "run_times": ["r²SCAN+rVV10 relaxation, perturbation theory with a field and Allen–Feldman sums in our DFT code (100 atoms): 748 s on 16 vCPUs (AMD EPYC)."]}